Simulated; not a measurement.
{"formula": "CaAgInF6", "space_group": "P4_2nm", "property": "lattice thermal conductivity", "of": {"temperature_K": 600}, "method": {"name": "the phonons' Boltzmann equation with three-phonon, four-phonon and isotope scattering, and wave-like tunnelling between branches, on forces from r²SCAN", "program": "The DFT code, phono3py 4.13 and FourPhonon 1.3, with our own scripts for the force constants", "known_error": "In our tests near 300 K, some in PBEsol, crystals that were too anharmonic for this method or had imaginary modes came out at 0.3 to 4 times the measured value."}, "notes": ["The crystal is taken as perfectly ordered, and any mixing of its elements on one kind of site, as in a solid solution, would usually lower the conductivity, and greatly if their masses differ widely.", "An element's sites are numbered in the order in which the structure lists them.", "Wavevectors q are in the reciprocal axes of the conventional cell.", "The remaining notes are on the crystal's structure and ground state.", "r²SCAN puts Cu's and Ag's filled d levels too high, so such a compound's gap is typically 1 to 2 eV too narrow, and can close."], "caution": "Some of these results are doubtful; see the notes after them.", "values": {"conductivity_W_per_m_K": null}, "structure": {"cell": {"a": 5.205, "c": 10.516}, "sites": [["Ag", "2a", 0, 0, 0], ["Ca", "2a", 0, 0, 0.3303], ["In", "2a", 0, 0, 0.6659], ["F", "4c", 0.1777, 0.1777, 0.51], ["F", "4c", 0.1974, 0.1974, 0.8078], ["F", "4c", 0.2182, 0.2182, 0.179]], "relaxed_in": "r²SCAN", "starting_structure": "a calculated one from the Alexandria database"}, "ground_state": {"method": "r²SCAN", "program": "dft", "energy_above_hull_meV_per_atom": 37, "magnetic_order": "none"}, "notes_on_the_results": {"notes": ["The conductivity isn't settled, since in displacements as large as thermal motion's at 600 K the cubic forces are 34.6% of the harmonic ones, and we trust force constants of the lattice at rest only up to 30%. The fitted force constants give no imaginary phonon.", "Its phonons' widths are on average 30.5% of their frequencies, counting none as over 100%, where we trust this perturbation theory only up to 8%. Without four-phonon scattering, whose calculated rates are unsure once they are so high, the mean width would be 13.1%. The solution itself came to 0.72 W/(m K), as a mean over directions. That and the figures below may be far off, and count as no values. In our tests, crystals that were too anharmonic mostly came out at 0.4 to 0.9 times their measured conductivities, but CuI at 4 times. The force constants were fitted to the forces in 78 randomly displaced supercells, with Born charges found by perturbation theory with r²SCAN.", "By direction, the solution came to 0.73 W/(m K) in the plane of a and b, and 0.72 along c.", "The heat capacity is 2.53 MJ/(m³ K). In displacements as large as classical thermal motion's, the cubic forces are 35% of the harmonic ones. The strongest bonds set that figure, which says little of a loosely held atom. Over all the modes, most of which carry little heat, the phonons' widths are on average 30.5% of their frequencies, and would be 13.1% without four-phonon scattering. Four-phonon collisions make 50% of the scattering of those that carry the heat.", "Half of the heat is carried by phonons below 64 cm⁻¹, and nine tenths below 348, in a spectrum that reaches 525. Half is carried by free paths of over 0.33 nm, in modes that hold 5.2% of the heat capacity. Half is carried by phonons that are faster than 1.4 km/s, and half by those that live longer than 0.21 ps. These medians follow whichever modes still carry the heat, so more scattering can raise them.", "By frequency, in steps of 50 cm⁻¹ from zero, the shares of the heat are 41, 22, 7, 6, 7, 4, 3, 4 and 2%, with 3% above 450. By branch, counted from the lowest at each wavevector, the first 6 carry 14, 8, 12, 5, 4 and 3%, and the other 48 together 53%.", "These are the 8 modes with the largest shares of the heat on this mesh of 405 wavevectors, each with its number of equivalent wavevectors, its frequency, speed and lifetime, and their joint share: branch 1 at q = (1/9, 0, 0), ×4, 11 cm⁻¹, 1.5 km/s, 5.6 ps, 2.8%; branch 3 at q = (1/3, 2/9, 0), ×8, 37 cm⁻¹, 3.3 km/s, 0.92 ps, 2.4%; branch 3 at q = (1/9, 1/9, 1/5), ×8, 28 cm⁻¹, 2.6 km/s, 0.67 ps, 1.4%; branch 2 at q = (0, 0, 1/5), ×2, 9 cm⁻¹, 1.3 km/s, 8.8 ps, 1.3%; branch 1 at q = (0, 0, 1/5), ×2, 9 cm⁻¹, 1.3 km/s, 8.8 ps, 1.3%; branch 3 at q = (4/9, 1/3, 0), ×8, 41 cm⁻¹, 3.3 km/s, 0.49 ps, 1.3%; branch 3 at q = (2/9, 1/9, 0), ×8, 32 cm⁻¹, 3.8 km/s, 0.30 ps, 1.2%; branch 4 at q = (0, 0, 1/5), ×2, 33 cm⁻¹, 5.1 km/s, 0.48 ps, 1.2%. The modes nearest Γ also stand for the longer waves that the mesh misses, so their shares, and those of the lowest frequencies, depend on the mesh. The four-phonon rates are sampled at random, so the lifetime and share of a mode that is scattered mostly that way can be far off.", "It would be 35% higher without four-phonon scattering, the same with one isotope of each element, and the same by relaxation times, which treat every collision as resisting the flow. Tunnelling between modes gives 82% of it, or 0.59 W/(m K), which is left out of the shares of the heat above. In grains of 100 nm, whose walls scatter every phonon, it is 0.72 W/(m K), or 100% as much. That includes 0.59 W/(m K) of tunnelling, which was calculated again with the walls' scattering added to the modes' widths. Of the heat in those grains, tunnelling aside, half is carried below 64 cm⁻¹ and nine tenths below 349, and the lowest three branches carry 34%. Tunnelling isn't calculated again for the mean values without four-phonon scattering and with one isotope of each element, but is held at 0.59 W/(m K).", "By the fitted force constants, the lowest optical mode at Γ is 10 cm⁻¹, moving the atoms mostly perpendicular to c, with 100% of its kinetic energy on F (41% on F3 and 34% on F2); and the lowest mode of the waves that double the cell, at Z, is 16 cm⁻¹, moving the atoms mostly perpendicular to c, with 43% of its kinetic energy on Ag, 26% on F (12% on F2) and 23% on In. Under 40 cm⁻¹ the fit can be off by tens of cm⁻¹, and can hide a weak instability. A mode can be low because its atoms are heavy, so these shares needn't show which atom is held most loosely.", "At 600 K its phonons are strongly damped. Heat then also shifts their frequencies, which is left out, and can change the value by a third or more.", "In its harmonic spectrum, by frozen waves, a mode at Γ or on the zone's boundary is too soft, beside the calculation's noise, to be sure of its frequency or that it's real."]}, "run_times": {"this_property": ["Drawing of randomly displaced supercells: 2 s on 4 vCPUs (AMD EPYC).", "r²SCAN single point, 68 runs: from 7 s (90 atoms, 2 k-points) to 31 s (90 atoms, 4 k-points) on 16 vCPUs, summing to 15 min.", "r²SCAN single point, 14 runs: from 19 s (54 atoms, 4 k-points) to 28 s (72 atoms, 3 k-points) on 4 vCPUs (AMD EPYC), summing to 5.4 min.", "r²SCAN DFPT permittivity and Born charges with their ground state (18 atoms, 75 k-points, further k-points of its own for the field's response): 26 s on 16 vCPUs (AMD EPYC).", "phono3py and FourPhonon, phonon Boltzmann transport with three-phonon scattering and randomly sampled four-phonon processes, after a fit of force constants to given forces (18 atoms, 405 three-phonon q-points): 3.1 min on 16 vCPUs (AMD EPYC).", "Together these used 5.3 vCPU-hours."]}}